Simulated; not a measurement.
{"formula": "In2Ge2O7", "space_group": "Fd-3m", "property": "surface energy and band edges", "of": {"face": "(2 1 1)", "terminations": ["half a plane of O, with In (out of InGe) at 0.18 Å, half a plane of O at 0.37 Å, half a plane of O at 0.81 Å and InGeO at 1.18 Å beneath it as cut", "half a plane of O, with half a plane of O at 0.44 Å, Ge (out of InGe) at 0.62 Å, half a plane of O at 0.81 Å and O at 1.25 Å beneath it as cut"]}, "method": {"name": "r²SCAN on a slab", "program": "dft"}, "notes": ["The cut isn't flat, but goes round some atoms.", "The cut breaks 15.5 In–O (2.11 to 2.40 Å) and 8.6 Ge–O (1.88 Å) bonds per nm², for the two new faces together.", "The slab's two sides differ, so its energy and stress are their means, and any pair of numbers is in the order of the terminations.", "The slab is bare and stoichiometric. A learned potential (PET-OMat) chose its cut.", "The remaining notes are on the crystal's structure and ground state.", "The gap of an oxide of Zn, Cd, In or tetravalent Sn in r²SCAN is often half the real one."], "caution": "Some of these results are doubtful; see the notes after them.", "values": {"mean_surface_energy_J_per_m2": null, "ionisation_energy_eV": null, "electron_affinity_eV": null}, "structure": {"origin_choice": 2, "cell": {"a": 9.738}, "sites": [["In", "16c", 0, 0, 0], ["Ge", "16d", 0.5, 0.5, 0.5], ["O", "8a", 0.125, 0.125, 0.125], ["O", "48f", 0.4214, 0.125, 0.125]], "relaxed_in": "r²SCAN", "starting_structure": "a calculated one from the Materials Project", "slab": {"atoms": 198, "thickness_A": 17.9, "surface_cell": {"a": 6.89, "b": 16.87, "gamma": 90.0}}}, "ground_state": {"method": "r²SCAN", "program": "dft", "energy_above_hull_meV_per_atom": 0, "magnetic_order": "none"}, "notes_on_the_results": {"notes": ["As cut, the slab has an electric field inside, from a polar cut or from charge that passes between its sides, and it wasn't relaxed. Another termination of this face needn't have one. Such a field tilts a slab's levels, and makes its energy depend on its thickness. So its figures are unreliable, and none is given as a value."], "on_the_method": {"known_error": "None applies, since it gives no value."}}, "run_times": {"this_property": ["The learned potential PET-OMat, first guess at the structure, which DFT may not use (22 atoms): 11 s on 4 vCPUs (AMD EPYC).", "The learned potential PET-OMat, screening and relaxations of candidate slabs, 6 runs: from 12 s (at most 128 atoms) to 8.0 min (at most 200 atoms, 2 faces) on 16 vCPUs, summing to 25 min.", "r²SCAN relaxation in a fixed cell, 5 runs (cell with vacuum): from 44 s (66 atoms, 6 k-points, 6 steps) to 13 min (176 atoms, 18 k-points, 7 steps) on 16 vCPUs, summing to 23 min.", "r²SCAN single point, 17 runs: from 8 s (22 atoms, 78 k-points) to 15 min (198 atoms, 32 k-points, cell with vacuum) on 16 vCPUs, summing to 68 min.", "r²SCAN single point, 4 runs: from 12 s (22 atoms, 45 k-points) to 55 s (66 atoms, 4 k-points, cell with vacuum) on 4 vCPUs, summing to 2.3 min.", "r²SCAN single point with band energies, 2 runs (cell with vacuum): 97 s (110 atoms, 9 k-points, bands at 14 k-points) and 17 min (176 atoms, 32 k-points, bands at 15 k-points) on 16 vCPUs (AMD EPYC).", "r²SCAN single point with band energies, 2 runs (22 atoms, bands at 1 k-point): 6 s (3×3×3 k-mesh) and 9 s (4×4×4 k-mesh) on 4 vCPUs (AMD EPYC).", "HSE06 single point with band energies (22 atoms, 4×4×4 k-mesh, bands at 1 k-point): 55 s on 16 vCPUs (Intel Xeon).", "HSE06 single point (66 atoms, 4 k-points, cell with vacuum): 12 min on 16 vCPUs (AMD EPYC).", "HSE06 single point, unfinished (110 atoms, 9 k-points, cell with vacuum): 5.0 h on 32 vCPUs (AMD EPYC).", "Together these used 199 vCPU-hours.", "These runs were for 5 cuts of its faces together."]}}